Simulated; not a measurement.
{"formula": "Ti3Nb2In", "space_group": "P4/mmm", "property": "orbital make-up of the electronic states", "method": {"name": "r²SCAN, with Löwdin's projections of the states", "program": "our DFT code", "known_error": "In our tests on 61 crystals, our DFT code and VASP agreed within 0.05 eV on a centre and 1 point on a share nine times in ten, but another choice of orbitals often changes a share by 10 to 60% of itself, and typically moves a centre by 0.1 eV, or by 0.3 for an early metal's d and 0.7 for a metal's p."}, "notes": ["Our DFT code projects the states on free atoms' orbitals, made orthogonal by Löwdin's method, and our own script averages over energy, so counts and shares are approximate.", "A shell's centre is the mean energy of the middle 80% of its filled states, over all its element's atoms, and its marks are the means around their 10% and 90% points. Its count includes its share of the bonds, so a formally empty shell has one too.", "Energies are from the Fermi level, and states are counted down to −17 eV. A shell may have gaps between its marks, so its centre is a mean and needn't be a level. Weight in a distant band can pull a mark far out, and the centre too.", "Densities of states are of both spins, and are converged to about 5%, except beside narrow peaks and in dips. Those at the Fermi level are averaged over about 0.1 eV, so beside a steep edge they take in its tail.", "The rest of the states lies in shells that aren't named, such as most elements' outer s, or in no orbital, as between the atoms. Most metals' empty p shells aren't projected on, so their neighbours' counts and shares take in part of that weight.", "These states are calculated without spin–orbit coupling, which would split In 5p.", "The remaining notes are on the crystal's structure and ground state.", "r²SCAN can give a metal moments that are too large, or that the real one lacks, and can choose the wrong order."], "values": {"filled_shells": {"Ti 3d": {"electrons_per_atom": 2.8, "centre_eV": -1.27, "lower_mark_eV": -2.9, "upper_mark_eV": -0.3}, "Nb 4d": {"electrons_per_atom": 4.4, "centre_eV": -1.53, "lower_mark_eV": -2.9, "upper_mark_eV": -0.4}, "In 5s": {"electrons_per_atom": 1.2, "centre_eV": -6.03, "lower_mark_eV": -8.1, "upper_mark_eV": -2.7}, "In 5p": {"electrons_per_atom": 2.5, "centre_eV": -2.61, "lower_mark_eV": -6.0, "upper_mark_eV": -0.5}}, "states_at_the_fermi_level_per_eV_per_atom": 0.71, "mean_states_per_eV_per_atom_in_ranges_from_the_fermi_level": {"−1.5 to 0 eV": 1.28, "−0.3 to 0 eV": 0.85, "0 to 0.3 eV": 1.01, "0 to 1.5 eV": 0.88}, "shares_at_the_fermi_level_percent": {"Ti 3d": 47, "Nb 4d": 33, "In 5p": 8, "In 5s": 1, "the rest": 13}, "states_at_the_fermi_level_per_eV_per_atom_of_its_element": {"Ti 3d": 0.67, "Nb 4d": 0.7, "In 5s": 0.022, "In 5p": 0.32}}, "structure": {"cell": {"a": 3.345, "c": 9.814}, "sites": [["Ti", "1a", 0, 0, 0], ["Ti", "2g", 0, 0, 0.3175], ["Nb", "2h", 0.5, 0.5, 0.1647], ["In", "1d", 0.5, 0.5, 0.5]], "relaxed_in": "r²SCAN", "starting_structure": "a calculated one from the Alexandria database"}, "ground_state": {"method": "r²SCAN", "program": "our DFT code", "energy_above_hull_meV_per_atom": 39, "magnetic_order": "antiferromagnetic"}, "notes_on_the_results": {"notes": ["Within 1.5 eV of the Fermi level the density of states, per eV and atom and averaged over about 0.1 eV, is highest (1.89) at −1.00 eV. It stays above half of that from −1.28 to −0.18 eV. Within 1.5 eV of the Fermi level it is lowest (0.62) at +0.85 eV."]}, "run_times": {"this_property": ["Our DFT code, r²SCAN single point with density of states (12 atoms, 256 k-points, 1,372-point k-mesh for the density of states, spin-polarised): 36 s on 16 vCPUs (AMD EPYC)."]}}